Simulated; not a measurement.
{"formula": "Sr2AcGaO5", "space_group": "I4/mcm", "property": "refractive index and optical absorption", "method": {"name": "r²SCAN by independent particles, moved to HSE06's gap, without excitons, local fields, phonons or spin–orbit coupling", "program": "dft", "known_error": "In our tests on 54 crystals with direct gaps over 1.2 eV, it missed the refractive index measured below the gap by 3% on average, while Abbe numbers were about a quarter too high, and absorption near the edge was often only half the measured."}, "notes": ["The remaining notes are on the crystal's structure and ground state.", "The gap in r²SCAN is typically 20 to 30% too narrow, by our tests."], "values": {"refractive_index_at_long_wavelengths": 1.92, "electronic_permittivity": 3.7, "refractive_index_at_589_nm": 1.95, "refractive_index_at_589_nm_by_polarisation": {"across c": 1.95, "along c": 1.96}, "birefringence_at_long_wavelengths": 0.016, "birefringence_at_589_nm": 0.018, "abbe_number": 44, "onset_of_direct_absorption_at_1_per_μm_eV": 5.07, "onset_above_band_gap_eV": 0.14, "onset_of_direct_absorption_at_10_per_μm_eV": 6.37, "direct_absorption_at_589_nm_per_μm": 0, "efficiency_of_an_ideal_solar_cell_0.5_μm_thick_by_direct_absorption_percent": 0.0}, "structure": {"cell": {"a": 6.808, "c": 11.42}, "sites": [["Sr", "8h", 0.172, 0.672, 0], ["Ga", "4b", 0, 0.5, 0.25], ["Ac", "4a", 0, 0, 0.25], ["O", "4c", 0, 0, 0], ["O", "16l", 0.1501, 0.6501, 0.3486]], "relaxed_in": "r²SCAN", "starting_structure": "a calculated one from the Alexandria database"}, "ground_state": {"method": "r²SCAN", "program": "dft", "energy_above_hull_meV_per_atom": 1, "magnetic_order": "none"}, "notes_on_the_results": {"notes": ["Every transition is moved up by 0.92 eV, which makes the least direct gap 4.94 eV, as in HSE06. That is also its band gap, to within 0.02 eV.", "The transition across r²SCAN's least direct gap, at Γ, is allowed: its Kane energy 2|p|²/m is 1.49 eV, as a mean over polarisations (2.2 across c and 0.00 along c). That is summed over the 2 transitions within about 0.03 eV of the lowest. Another strong transition lies only 0.12 eV higher, and isn't counted.", "Some polarisation reaches 1 per μm at 5.01 eV, and at 5.09 eV all of them do, a spread of 0.08 eV. By axis, it is first reached at 5.01 eV across c and 5.09 eV along c.", "Up to 12 eV, the mean ε₂, smoothed by 0.1 eV, has peaks of 6.8 at 8.3 eV and 4.7 at 10.7 eV.", "The onsets share the error of HSE06's gap. In our tests on crystals other than halides to which it gave 4 to 6 eV, HSE06 missed 14 measured band gaps by 0.4 eV on average, nearly always too narrow, and 28 edges of absorption by as much, either way."]}, "run_times": {"this_property": ["HSE06 single point with band energies (18 atoms, 3×3×3 k-mesh, bands at 4 k-points): 24 s on 32 vCPUs (Intel Xeon).", "r²SCAN single point with independent-particle optics, 2 runs (18 atoms, 75 k-points): 31 s (1 k-point for the optics, 76 empty bands) and 6.7 min (100 empty bands, k·p interpolation between the k-points) on 4 vCPUs (Intel Xeon).", "Together these used 42 vCPU-minutes."]}}